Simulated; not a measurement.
{"formula": "RhIrAl2", "space_group": "P4/mmm", "property": "orbital make-up of the electronic states", "method": {"name": "r²SCAN, with Löwdin's projections of the states", "program": "our DFT code", "known_error": "In our tests on 61 crystals, our DFT code and VASP agreed within 0.05 eV on a centre and 1 point on a share nine times in ten, but another choice of orbitals often changes a share by 10 to 60% of itself, and typically moves a centre by 0.1 eV, or by 0.3 for an early metal's d and 0.7 for a metal's p."}, "notes": ["Our DFT code projects the states on free atoms' orbitals, made orthogonal by Löwdin's method, and our own script averages over energy, so counts and shares are approximate.", "A shell's centre is the mean energy of the middle 80% of its filled states, over all its element's atoms, and its marks are the means around their 10% and 90% points. Its count includes its share of the bonds, so a formally empty shell has one too.", "Energies are from the Fermi level, and states are counted down to −12 eV, or −17 for Al 3p. A shell may have gaps between its marks, so its centre is a mean and needn't be a level. Weight in a distant band can pull a mark far out, and the centre too.", "Densities of states are of both spins, and are converged to about 5%, except beside narrow peaks and in dips. Those at the Fermi level are averaged over about 0.1 eV, so beside a steep edge they take in its tail.", "The rest of the states lies in shells that aren't named, such as most elements' outer s, or in no orbital, as between the atoms. Most metals' empty p shells aren't projected on, so their neighbours' counts and shares take in part of that weight.", "These states are calculated without spin–orbit coupling, which would split Ir 5d."], "structure": {"cell": {"a": 4.227, "c": 2.98}, "sites": [["Rh", "1a", 0, 0, 0], ["Ir", "1c", 0.5, 0.5, 0], ["Al", "2e", 0, 0.5, 0.5]], "relaxed_in": "r²SCAN", "starting_structure": "a calculated one from the Open Quantum Materials Database"}, "values": {"filled_shells": {"Rh 4d": {"electrons_per_atom": 8.5, "centre_eV": -3.69, "lower_mark_eV": -6.2, "upper_mark_eV": -2.0}, "Ir 5d": {"electrons_per_atom": 8.2, "centre_eV": -4.06, "lower_mark_eV": -6.7, "upper_mark_eV": -2.1}, "Al 3p": {"electrons_per_atom": 2.1, "centre_eV": -5.3, "lower_mark_eV": -9.0, "upper_mark_eV": -2.1}}, "states_at_the_fermi_level_per_eV_per_atom": 0.3, "mean_states_per_eV_per_atom_in_ranges_from_the_fermi_level": {"−1.5 to 0 eV": 0.16, "−0.3 to 0 eV": 0.17, "0 to 0.3 eV": 0.41, "0 to 1.5 eV": 0.42}, "shares_at_the_fermi_level_percent": {"Rh 4d": 44, "Ir 5d": 27, "Al 3p": 20, "the rest": 10}, "states_at_the_fermi_level_per_eV_per_atom_of_its_element": {"Rh 4d": 0.53, "Ir 5d": 0.33, "Al 3p": 0.12}}, "ground_state": {"method": "r²SCAN", "program": "our DFT code", "energy_above_hull_meV_per_atom": 0, "magnetic_order": "none"}, "notes_on_the_results": {"notes": ["Within 1.5 eV of the Fermi level the density of states, per eV and atom and averaged over about 0.1 eV, is highest (0.53) at +0.45 eV. Within 1.5 eV of the Fermi level it is lowest (0.12) at −0.40 eV."]}, "run_times": {"this_property": ["Our DFT code, r²SCAN single point with density of states (4 atoms, 972 k-points, 5,632-point k-mesh for the density of states): 12 s on 4 vCPUs (AMD EPYC)."]}}